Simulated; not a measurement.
{"formula": "In3GaO6", "space_group": "Ia-3", "property": "point defect", "of": {"defect": "Mg on Ga's site"}, "method": {"name": "r²SCAN supercell at one k-point, searched from several starting structures in PBEsol, relaxed in VASP, given its energies by single points in our DFT code, corrected for its size, and set against HSE06's band edges", "program": "VASP 6.6.1 for the supercells' structures, with our DFT code for their energies, our DFT code for the band edges and the permittivity, and pydefect 0.10.1 for the correction", "known_error": "Twenty-four acceptors' levels were 0.26 eV from measured ones on average, and mostly too deep, and localised holes were up to 0.8 eV too deep; formation energies were 0.5 eV off for Schottky and Frenkel pairs, nearly all in halides, and a like calculation of neutral oxygen vacancies was 0.8 eV off. All those tests but the oxygen vacancies' had VASP's energies for the supercells, and not our DFT code's. The cells weren't relaxed again in our DFT code, which would usually change the energies only slightly. A capture's relaxation and emission peak are more sensitive to that."}, "notes": ["Charges from +1 to −1 were calculated, in a supercell of 80 atoms whose images lie 9.9 Å apart. There, at one mean-value k-point, away from Γ, VASP relaxed seven defect structures with PBEsol, and then, with r²SCAN, the best at each charge that the defect held. A relaxation stops, often at its first step in the second functional, once it is predicted to gain under 4 meV more in the first or 8 meV in the second, and that gain is counted. One that runs out of steps may have up to 50 meV left. The size correction (after Kumagai and Oba) uses a static permittivity of 11.2.", "The remaining notes are on the crystal's structure and ground state.", "The gap of an oxide of Zn, Cd, In or tetravalent Sn in r²SCAN is often half the real one."], "caution": "Some of these results are doubtful; see the notes after them.", "structure": {"cell": {"a": 9.935}, "sites": [["In", "24d", 0.2864, 0, 0.25], ["Ga", "8a", 0, 0, 0], ["O", "48e", 0.0868, 0.1331, 0.6291]], "relaxed_in": "r²SCAN", "starting_structure": "an ordered model of a disordered alloy, made by putting other elements into a structure from the Materials Project or the Crystallography Open Database and relaxing it with the learned potential PET-OMat"}, "values": {"host_band_gap_eV": 2.75, "stable_charges": null, "transition_levels": [{"charges": "0/-1", "above_valence_band_eV": null, "below_conduction_band_eV": null}], "formation_energy_with_fermi_level_at_valence_band_top_eV": {"+1": null, "0": 1.94, "-1": 2.73}, "formation_energy_with_fermi_level_in_mid_gap_eV": 1.36, "growth_for_these_energies": {"favours_the_defect": "most", "chemical_potentials_from_elements_at_0_K_eV": {"Mg": -5.19, "Ga": -3.58}, "in_equilibrium_with": ["the phases into which the crystal would decompose, in its place", "O₂ gas at 1000 K and 1 bar", "solid In₂O₃ from the Materials Project", "solid MgGa₂O₄ from OQMD"]}, "unpaired_electrons": {"0": 1, "-1": 0}, "capture_of_a_carrier": {"charge_before": 0, "captures": "electron", "zero_phonon_line_eV": 1.96, "relaxation_energy_eV": 0.71, "mean_phonon_energy_meV": 52, "huang_rhys_factor": 13.7, "classical_barrier_to_nonradiative_capture_eV": 0.54, "emission_peak_if_radiative_eV": 1.24, "emission_width_at_300_K_eV": 0.52}}, "ground_state": {"method": "r²SCAN", "program": "our DFT code", "energy_above_hull_meV_per_atom": 39, "magnetic_order": "none"}, "notes_on_the_results": {"notes": ["Aligned by the mean electrostatic potential, HSE06's valence-band top lies 0.74 eV below r²SCAN's, and its conduction-band bottom 0.23 eV above r²SCAN's, whose gap is 1.78 eV with the supercell's settings. Unless it is said below, a deep level stays put while those edges move, so its depth changes by that edge's shift.", "The formation energies and levels are from single points in our DFT code with r²SCAN, at the same k-point, on the structures that VASP relaxed: the perfect cell's and the defect's at charges of +1, 0 and −1, and also as the trapped hole distorts it. The elements' energies are our DFT code's too, as the chemical potentials are. The structures, the spins, the orbitals that decide which states count and the relaxation that follows a capture are VASP's. So are r²SCAN's own gap and band edges above, and the energy by which the perfect crystal traps a carrier, which therefore compares only roughly with the energies here.", "At the level (0/−1) the hole is localised on a pair of O that were 2.88 Å apart. Its energy is taken from the orbital that it empties, in the distorted cell with that orbital filled, since r²SCAN would spread it out, and moves with the valence-band top from r²SCAN to HSE06. It isn't known whether the defect can turn positive, since no starting structure put a second hole into the first one's distortion.", "At a charge of −1, it has 6 O at 2.13 Å, where Ga had 6 O at 2.03 Å. At a charge of 0 the defect has the localised hole. It is shared by two O, which close from 2.88 to 2.71 Å and hold 43% and 20% of its orbital.", "At a charge of +1 it or the atoms near it can rearrange, but the best such structure that was found didn't come out stable: it has 6 O at 1.99 to 2.16 Å, where Ga had 6 O at 2.03 Å, and lies 0.3 Å off the site.", "These energies put the crystal 39 meV per atom above its competing phases of other formulas, so it is taken as level with them, which narrows the chemical potentials' range or fixes them.", "At a charge of 0 the defect can capture an electron from the conduction-band bottom, which frees 1.96 eV. The atoms then move, by 1.8 amu^½ Å in mass-weighted distance, and give 0.71 eV to phonons, so the emission peaks at 1.24 eV. Of that relaxation, 0.27 eV is the correction for the cell's size, mostly for the ions' polarisation beyond it. The motion and its forces are only those within the cell. By the forces that set off that motion, the phonons' mean energy is 52 meV, and so the Huang–Rhys factor is 14. That makes the band 0.45 eV wide at half its height in the cold, and 0.52 eV at 300 K. The two states' parabolas cross 0.54 eV up, which is the classical barrier to capture without light. Any error in HSE06's gap passes into these energies. Stiff modes rule the phonons' mean energy, so the Huang–Rhys factor is a lower bound. In our tests in GaN, this method's emission peaks were 0.15 to 0.9 eV too low.", "By this method a hole also traps itself in the perfect crystal, by 0.35 eV, so no more than the rest of its depth binds it to the defect.", "O₂ is taken as no richer than at 1000 K and 1 bar, and all else is at 0 K. With the Fermi level less than 0.02 eV below the conduction-band bottom its energy is below zero, so it would form until it had pushed the Fermi level back.", "Only the nearest neighbours are listed, so longer bonds may be left out. HSE06 often makes so wide a gap too narrow, by a few tenths of an eV or, in the widest, by over 2 eV, so levels may lie further from one edge or both than is given, and one just inside the true gap may be missed. The edges' error also passes into the formation energies of charged states, and of those with a shallow or localised carrier.", "With two or more holes, this defect may have a lower structure than the search found, since two O atoms can then bond, and not every pair was tried. So the values that this is likeliest to change aren't given, and the others are for the structures that were found.", "The remaining notes are on the crystal's structure and ground state.", "Another structure of this formula, one from Alexandria in space group R-3, lies 19 meV per atom below the crystal."]}, "run_times": {"this_property": ["Our DFT code, r²SCAN single point, 6 runs: from 15 s (40 atoms, 3×3×3 k-mesh) to 52 s (80 atoms, 1 k-point, spin-polarised) on 4 vCPUs (Intel Xeon), summing to 3.4 min.", "Our DFT code, HSE06 single point with band energies (40 atoms, 3×3×3 k-mesh, bands at 2 k-points): 2.5 min on 16 vCPUs (AMD EPYC).", "Our DFT code, r²SCAN single point with band energies, 2 runs (40 atoms, 32 k-points): 28 s (bands at 4 k-points) and 50 s (bands at 12 k-points) on 4 vCPUs.", "Our DFT code, r²SCAN DFPT Γ-point phonons, permittivity and Born charges with their ground state (40 atoms, 32 k-points, 32-point k-mesh for the density and further k-points of its own for the field's response): 2.5 min on 16 vCPUs (AMD EPYC).", "pydefect, finite-size charge corrections, 11 runs: 2 to 5 s each on 4 vCPUs (AMD EPYC), summing to 31 s.", "Its runs, timed or not, include those on the perfect crystal, and any on an element, but not those behind its hull of competing phases."]}}